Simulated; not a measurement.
{"formula": "TbInO3", "space_group": "P6_3cm", "property": "an insulator's quasiparticle gap, as photoemission measures it", "method": {"name": "a repeat of G₀W₀, starting from the crystal as relaxed in r²SCAN", "program": "Our DFT code for the ground state", "settings": {"start": "r²SCAN"}, "as_run": ["VASP couldn't repeat G₀W₀ from r²SCAN. VASP has no PAW file for GW of Tb."], "the_first_calculation_in_general": "One step of many-body perturbation theory corrects a starting functional's band edges for screened exchange and correlation. Excitons, phonons and spin–orbit coupling, which usually lower absorption edges, are left out. Started from r²SCAN it averaged 0.1 eV above 24 simple solids' measured gaps, and started from HSE06 0.3, scattering by 0.2. From r²SCAN, shallow filled d levels left gaps too narrow, by 1.4 eV in CuCl and 0.5 in ZnO, probably partly because our basis is incomplete. Our DFT code calculates the quasiparticle levels. Our own scripts extrapolate them in plane waves and k-points, interpolate the corrections onto the crystal's denser bands, and for heavy atoms may estimate spin–orbit coupling from its effect in r²SCAN.", "caveats": ["Our PAW files hold the 4f electrons of Tb in the core, as those of a trivalent ion, so its 4f moments and levels are left out unless a method treats that shell by name."]}, "structure": {"cell": {"a": 6.312, "c": 12.279}, "sites": [["Tb", "2a", 0, 0, 0], ["Tb", "4b", "1/3", "2/3", 0.0374], ["In", "6c", 0.3335, 0, 0.2712], ["O", "2a", 0, 0, 0.3027], ["O", "4b", "1/3", "2/3", 0.2429], ["O", "6c", 0.3053, 0, 0.1004], ["O", "6c", 0.3626, 0, 0.4402]], "relaxed_in": "r²SCAN", "starting_structure": "a measured one from the Crystallography Open Database"}, "values": {}, "notes_on_the_results": {"notes": ["VASP couldn't repeat G₀W₀ from r²SCAN. VASP has no PAW file for GW of Tb."]}}